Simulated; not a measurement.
{"formula": "Ag2HgSnS4", "space_group": "I-42m", "property": "lattice thermal conductivity", "of": {"temperature_K": 600}, "method": {"name": "the phonons' Boltzmann equation with three-phonon, four-phonon and isotope scattering, and wave-like tunnelling between branches, on forces from r²SCAN+rVV10", "program": "The DFT code, phono3py 4.13 and FourPhonon 1.3, with our own scripts for the force constants", "known_error": "In our tests near 300 K, some in PBEsol, crystals that were too anharmonic for this method or had imaginary modes came out at 0.3 to 4 times the measured value."}, "notes": ["The crystal is taken as perfectly ordered, and any mixing of its elements on one kind of site, as in a solid solution, would usually lower the conductivity, and greatly if their masses differ widely.", "Wavevectors q are in the reciprocal axes of the conventional cell.", "The values leave out spin–orbit coupling.", "The remaining notes are on the crystal's structure and ground state.", "r²SCAN+rVV10 puts Cu's and Ag's filled d levels too high, so such a compound's gap is typically 0.6 to 1.1 eV too narrow, and can close."], "caution": "Some of these results are doubtful; see the notes after them.", "structure": {"cell": {"a": 5.719, "c": 11.889}, "sites": [["Ag", "4d", 0, 0.5, 0.25], ["Hg", "2a", 0, 0, 0], ["Sn", "2b", 0, 0, 0.5], ["S", "8i", 0.2385, 0.2385, 0.3772]], "relaxed_in": "r²SCAN+rVV10", "starting_structure": "a calculated one from the Alexandria database"}, "values": {"conductivity_W_per_m_K": null}, "ground_state": {"method": "r²SCAN+rVV10", "program": "dft", "energy_above_hull_meV_per_atom": 21, "magnetic_order": "none"}, "notes_on_the_results": {"notes": ["The conductivity isn't settled, since in displacements as large as thermal motion's at 600 K the cubic forces are 34.9% of the harmonic ones, and we trust force constants of the lattice at rest only up to 30%. The fitted force constants give no imaginary phonon.", "Its phonons' widths are on average 34.2% of their frequencies, counting none as over 100%, where we trust this perturbation theory only up to 8%. Without four-phonon scattering, whose calculated rates are unsure once they are so high, the mean width would be 11.8%. The solution itself came to 0.31 W/(m K), as a mean over directions. That and the figures below may be far off, and count as no values. In our tests, crystals that were too anharmonic mostly came out at 0.4 to 0.9 times their measured conductivities, but CuI at 4 times. The force constants were fitted to the forces in 140 randomly displaced supercells, without the long-range forces of Born charges, for which the crystal's gap in r²SCAN+rVV10 is too narrow.", "By direction, the solution came to 0.31 W/(m K) in the plane of a and b, and 0.32 along c.", "The heat capacity is 1.67 MJ/(m³ K). In displacements as large as classical thermal motion's, the cubic forces are 35% of the harmonic ones. The strongest bonds set that figure, which says little of a loosely held atom. Over all the modes, most of which carry little heat, the phonons' widths are on average 34.2% of their frequencies, and would be 11.8% without four-phonon scattering. Four-phonon collisions make 64% of the scattering of those that carry the heat.", "Half of the heat is carried by phonons below 30 cm⁻¹, and nine tenths below 220, in a spectrum that reaches 354 and whose widest gap runs from 121 to 198. Half is carried by free paths of over 0.57 nm, in modes that hold 1.4% of the heat capacity. Half is carried by phonons that are faster than 1.2 km/s, and half by those that live longer than 0.41 ps. These medians follow whichever modes still carry the heat, so more scattering can raise them.", "By frequency, in steps of 50 cm⁻¹ from zero, the shares of the heat are 62, 20, 5, 0, 7 and 1%, with 5% above 300. By branch, counted from the lowest at each wavevector, the first 6 carry 19, 12, 4, 2, 17 and 4%, and the other 18 together 40%.", "These are the 8 modes with the largest shares of the heat on this mesh of 1,210 wavevectors, each with its number of equivalent wavevectors, its frequency, speed and lifetime, and their joint share: branch 5 at q = (0, 0, 1/5), ×2, 20 cm⁻¹, 3.3 km/s, 4.5 ps, 5.6%; branch 1 at q = (1/11, 0, 1/5), ×8, 9 cm⁻¹, 1.0 km/s, 9.6 ps, 3.9%; branch 1 at q = (1/11, 0, 0), ×4, 9 cm⁻¹, 1.5 km/s, 8.1 ps, 3.7%; branch 5 at q = (1/11, 0, 1/5), ×8, 28 cm⁻¹, 2.9 km/s, 1.1 ps, 3.5%; branch 1 at q = (1/11, 1/11, 1/5), ×8, 11 cm⁻¹, 1.2 km/s, 7.5 ps, 3.3%; branch 5 at q = (1/11, 1/11, 0), ×4, 28 cm⁻¹, 3.2 km/s, 1.3 ps, 2.4%; branch 1 at q = (1/11, 1/11, 0), ×4, 8 cm⁻¹, 0.97 km/s, 13 ps, 2.3%; branch 2 at q = (1/11, 0, 0), ×4, 10 cm⁻¹, 1.7 km/s, 3.9 ps, 2.3%. The modes nearest Γ also stand for the longer waves that the mesh misses, so their shares, and those of the lowest frequencies, depend on the mesh. The four-phonon rates are sampled at random, so the lifetime and share of a mode that is scattered mostly that way can be far off.", "It would be 63% higher without four-phonon scattering, the same with one isotope of each element, and the same by relaxation times, which treat every collision as resisting the flow. Tunnelling between modes gives 81% of it, or 0.25 W/(m K), which is left out of the shares of the heat above. Our own correction for the longest sound waves, which phono3py's mesh samples poorly, gives 2% of the conductivity. In grains of 100 nm, whose walls scatter every phonon, it is 0.31 W/(m K), or 100% as much. Of the heat in those grains, tunnelling aside, half is carried below 33 cm⁻¹ and nine tenths below 222, and the lowest three branches carry 35%. With the bulk crystal's tunnelling, the conductivity within such a grain is 0.31 W/(m K) along a, 0.31 along b and 0.32 along c. Tunnelling isn't calculated again for the mean values without four-phonon scattering, with one isotope of each element and in grains, but is held at 0.25 W/(m K).", "By the fitted force constants, the lowest optical mode at Γ is 18 cm⁻¹, moving the atoms mostly perpendicular to c, with 47% of its kinetic energy on Ag and 42% on Hg; and the lowest mode of the waves that double the cell, at the zone-boundary point q = (0, 0, 1), is 17 cm⁻¹, moving the atoms mostly along c, with 86% of its kinetic energy on Ag and 14% on S. Under 40 cm⁻¹ the fit can be off by tens of cm⁻¹, and can hide a weak instability.", "At 600 K its phonons are strongly damped. Heat then also shifts their frequencies, which is left out, and can change the value by a third or more.", "A separate calculation of its harmonic spectrum, by frozen waves, found no imaginary mode at its own wavevectors."]}, "run_times": {"this_property": ["Drawing of randomly displaced supercells: 2 s on 4 vCPUs (AMD EPYC).", "r²SCAN+rVV10 single point, 144 runs: from 10 s (24 atoms, 40 k-points) to 57 s (40 atoms, 60 k-points) on 16 vCPUs (AMD EPYC), summing to 53 min.", "phono3py and FourPhonon, phonon Boltzmann transport with three-phonon scattering and randomly sampled four-phonon processes, after a fit of force constants to given forces (8 atoms, 1,210 three-phonon q-points): 2.6 min on 16 vCPUs (AMD EPYC).", "Together these used 15 vCPU-hours."]}}